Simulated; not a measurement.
{"formula": "AlPO4", "space_group": "P2_1", "property": "second-order optical susceptibility", "method": {"name": "r²SCAN perturbation theory to third order, for the electrons at low frequency with the ions held", "program": "The DFT code, with our own scripts for the figures over directions", "known_error": "In our tests on 17 crystals with gaps over 1.5 eV in r²SCAN, a main entry was typically 15% from the one measured with infrared light and at worst 3 times it, in NaNO₂, and small entries were far rougher."}, "notes": ["The response has local fields but no excitons, and keeps r²SCAN's own gap, which is about 6.3 eV on its k-mesh, though a mesh can miss the band edges.", "d is half of χ⁽²⁾, in Voigt's notation with x along a, y along b and z normal to both. Symmetry, and Kleinman's at low frequency, gives the entries that aren't listed, and all change sign in the inverted crystal.", "A powder's d is Kurtz and Perry's root mean square over orientations, which ignores phase matching. The largest d is a size, without its sign.", "Miller's ratio is the powder's d over the cube of the mean linear susceptibility.", "The remaining notes are on the crystal's structure and ground state.", "A real form can lie above another if it is made at high pressure or temperature. DFT can also misrank two forms, as r²SCAN puts rutile above anatase, and hcp Co above bcc.", "The gap in r²SCAN is typically 20 to 30% too narrow, by our tests."], "caution": "The crystal's structure or ground state is in some doubt; see the notes after the results.", "values": {"powder_d_pm_per_V": 0.16, "largest_d_with_pump_and_harmonic_polarised_alike_pm_per_V": 0.26, "light_polarised_for_that_d": "at θ = 54° from z and φ = 139° from x", "d_pm_per_V": {"d14": 0.15, "d22": 0.14, "d16": -0.1, "d23": -0.09}, "refractive_indices_for_light_polarised": {"at θ = 48° from z and φ = 180° from x": 1.446, "at θ = 42° from z and φ = 0° from x": 1.448, "along b": 1.449}, "miller_ratio_pm_per_V": 0.121}, "measured": ["Measured on AlPO4 (berlinite, P3121): refractive index 1.524 (at 589 nm, in the basal plane).", "Measured on AlPO4 (rhombohedral): refractive index 1.5247 (single crystal, at 589 nm, in the basal plane, 298 K).", "Measured on AlPO4 (P3121): refractive index 1.524 (powder, at 589 nm, in the basal plane, grain immersion in white light)."], "structure": {"cell": {"a": 4.982, "b": 8.299, "c": 5.09, "beta": 119.03}, "sites": [["Al", "2a", 0.0743, 0, 0.3319], ["P", "2a", 0.2536, 0.6258, 0.3234], ["O", "2a", 0.0687, 0.5162, 0.418], ["O", "2a", 0.1501, 0.7994, 0.308], ["O", "2a", 0.203, 0.5718, 1.0158], ["O", "2a", 0.4049, 0.1149, 0.4502]], "relaxed_in": "r²SCAN", "starting_structure": "a calculated one from the Materials Project"}, "ground_state": {"method": "r²SCAN", "program": "dft", "energy_above_hull_meV_per_atom": 10, "magnetic_order": "none"}, "notes_on_the_results": {"notes": ["The remaining notes are on the crystal's structure and ground state.", "The crystal lies 10 meV per atom above another structure of this formula, a measured one (COD 9010367) in space group P3_121."]}, "run_times": {"this_property": ["r²SCAN DFPT Raman tensors and χ⁽²⁾ with their ground state (12 atoms, 24 k-points, 75-point k-mesh for the density and further k-points of its own for the field's response): 57 s on 16 vCPUs (Intel Xeon)."]}}